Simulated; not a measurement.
{"formula": "Cu2Sc2O5", "space_group": "Pna2_1", "property": "lattice thermal conductivity", "of": {"temperature_K": 300}, "method": {"name": "the phonons' Boltzmann equation with three-phonon, four-phonon and isotope scattering but none by spins, and wave-like tunnelling between branches, on forces from r²SCAN", "program": "The DFT code, phono3py 4.13 and FourPhonon 1.3, with our own scripts for the force constants", "known_error": "Our test against measurement left out runs that failed such a check."}, "notes": ["The forces are those of the antiferromagnetic state that was calculated, at 0 K. Heat that the spins carry is left out, and so is their scattering of phonons. That scattering would lower the lattice's part, above all where the spins are disordered. In our test at 300 K, MnF₂, MnO and MnTe, and NiO and Fe₂O₃ with a U, came out at 0.7 to 1.4 times their measured conductivities, but Cr₂O₃ at 3.4 times.", "The crystal is taken as perfectly ordered, and any mixing of its elements on one kind of site, as in a solid solution, would usually lower the conductivity, and greatly if their masses differ widely.", "An element's sites are numbered in the order in which the structure lists them.", "Wavevectors q are in the reciprocal axes of the conventional cell.", "The remaining notes are on the crystal's structure and ground state.", "r²SCAN can choose the wrong magnetic order, or give one to a crystal that really has none."], "caution": "Some of these results are doubtful; see the notes after them.", "structure": {"cell": {"a": 10.438, "b": 3.217, "c": 12.016}, "sites": [["Cu", "4a", 0.0095, 0.1559, 0], ["Cu", "4a", 0.2398, 0.3513, 0.1098], ["Sc", "4a", 0.0397, 0.2828, 0.7202], ["Sc", "4a", 0.2105, 0.2831, 0.3901], ["O", "4a", 0.0682, 0.2161, 0.1546], ["O", "4a", 0.0799, 0.7736, 0.3574], ["O", "4a", 0.1247, 0.2101, 0.5549], ["O", "4a", 0.1703, 0.7855, 0.7523], ["O", "4a", 0.1812, 0.2895, 0.9549]], "relaxed_in": "r²SCAN", "starting_structure": "a measured one from the Crystallography Open Database"}, "values": {"conductivity_W_per_m_K": null}, "ground_state": {"method": "r²SCAN", "program": "dft", "energy_above_hull_meV_per_atom": 40, "magnetic_order": "antiferromagnetic"}, "notes_on_the_results": {"notes": ["The conductivity isn't settled, since the mesh of phonons is too coarse for it.", "The solution itself came to 10.5 W/(m K), as a mean over directions. That and the figures below may be far off, and count as no values. The force constants were fitted to the forces in 70 randomly displaced supercells, with Born charges found by perturbation theory with PBEsol+U, on the crystal as relaxed in that, with a U of 7 eV on Cu.", "By direction, the solution came to 8.02 W/(m K) along a, 13.9 along b and 9.71 along c.", "The heat capacity is 2.90 MJ/(m³ K). In displacements as large as classical thermal motion's, the cubic forces are 17% of the harmonic ones. The strongest bonds set that figure, which says little of a loosely held atom. Over all the modes, most of which carry little heat, the phonons' widths are on average 1.4% of their frequencies. Four-phonon collisions make 4% of the scattering of those that carry the heat.", "Half of the heat is carried by phonons below 69 cm⁻¹, and nine tenths below 223, in a spectrum that reaches 666. Half is carried by free paths of over 88 nm, in modes that hold 0.56% of the heat capacity. Half is carried by phonons that are faster than 3.2 km/s, and half by those that live longer than 18 ps. These medians follow whichever modes still carry the heat, so more scattering can raise them.", "By frequency, in steps of 50 cm⁻¹ from zero, the shares of the heat are 27, 44, 10, 7, 4, 3 and 2%, with 3% above 350. By branch, counted from the lowest at each wavevector, the first 6 carry 23, 27, 8, 7, 6 and 1%, and the other 102 together 29%.", "These are the 8 modes with the largest shares of the heat on this mesh of 117 wavevectors, each with its number of equivalent wavevectors, its frequency, speed and lifetime, and their joint share: branch 1 at q = (0, 0, 1/3), ×2, 33 cm⁻¹, 3.5 km/s, 140 ps, 6.0%; branch 2 at q = (0, 1/13, 0), ×2, 28 cm⁻¹, 3.5 km/s, 180 ps, 5.9%; branch 2 at q = (1/3, 1/13, 1/3), ×8, 63 cm⁻¹, 3.5 km/s, 39 ps, 4.9%; branch 3 at q = (0, 1/13, 0), ×2, 53 cm⁻¹, 6.1 km/s, 39 ps, 3.8%; branch 2 at q = (1/3, 1/13, 0), ×4, 53 cm⁻¹, 3.8 km/s, 41 ps, 3.5%; branch 5 at q = (0, 1/13, 1/3), ×4, 83 cm⁻¹, 5.7 km/s, 18 ps, 3.1%; branch 4 at q = (0, 0, 1/3), ×2, 69 cm⁻¹, 6.6 km/s, 20 ps, 3.0%; branch 1 at q = (1/3, 0, 1/3), ×4, 45 cm⁻¹, 3.0 km/s, 45 ps, 2.5%. The modes nearest Γ also stand for the longer waves that the mesh misses, so their shares, and those of the lowest frequencies, depend on the mesh.", "It would be 4% higher without four-phonon scattering, 1% higher with one isotope of each element, and the same by relaxation times, which treat every collision as resisting the flow. Tunnelling between modes gives 6% of it, or 0.64 W/(m K), which is left out of the shares of the heat above. Our own correction for the longest sound waves, which phono3py's mesh samples poorly, gives 18% of the conductivity. In grains of 100 nm, whose walls scatter every phonon, it is 6.14 W/(m K), or 58% as much. That includes 0.65 W/(m K) of tunnelling, which was calculated again with the walls' scattering added to the modes' widths. Of the heat in those grains, tunnelling aside, half is carried below 93 cm⁻¹ and nine tenths below 293, and the lowest three branches carry 38%. With tunnelling, the conductivity within such a grain is 5.16 W/(m K) along a, 8.48 along b and 4.79 along c. Tunnelling isn't calculated again for the mean values without four-phonon scattering and with one isotope of each element, but is held at 0.64 W/(m K).", "By the fitted force constants, the lowest optical mode at Γ is 85 cm⁻¹, moving the atoms mostly along b, with 68% of its kinetic energy on Cu (41% on Cu1 and 27% on Cu2), 19% on Sc (14% on Sc2) and 14% on O; and the lowest mode of the waves that double the cell, at q = (1/2, 0, 0), is 47 cm⁻¹, moving the atoms mostly along b, with 43% of its kinetic energy on Cu (22% on Cu1 and 22% on Cu2), 30% on Sc (15% on Sc1 and 15% on Sc2) and 26% on O. A mode can be low because its atoms are heavy, so these shares needn't show which atom is held most loosely.", "A separate calculation of its harmonic spectrum, by frozen waves, found no imaginary mode at its own wavevectors.", "The remaining notes are on the crystal's structure and ground state.", "Without a U, the gap in r²SCAN of a compound with moments on an open d shell can be several times too narrow."]}, "run_times": {"this_property": ["Drawing of randomly displaced supercells: 4 s on 4 vCPUs (AMD EPYC).", "r²SCAN single point, 74 runs (spin-polarised): from 44 s (108 atoms, 2×2×2 k-mesh) to 4.0 min (180 atoms, 2×2×2 k-mesh) on 16 vCPUs, summing to 2.3 h.", "PBEsol+U single point, 2 runs (36 atoms, 24 k-points, spin-polarised): 38 to 43 s each on 4 vCPUs (AMD EPYC).", "PBEsol+U single point (36 atoms, 108 k-points, spin-polarised): 39 s on 16 vCPUs (AMD EPYC).", "PBEsol+U search for the lowest filling of the orbitals (36 atoms, 6 k-points, spin-polarised, light settings): 40 s on 4 vCPUs (AMD EPYC).", "PBEsol+U relaxation (36 atoms, 24 k-points, spin-polarised, 5 steps): 31 s on 16 vCPUs (AMD EPYC).", "PBEsol+U single point with band energies, 3 runs (36 atoms, 108 k-points, spin-polarised): from 44 s (bands at 10 k-points) to 89 s (bands at 73 k-points) on 16 vCPUs (AMD EPYC), summing to 3.5 min.", "PBEsol+U DFPT permittivity and Born charges with their ground state (36 atoms, 40 k-points, further k-points of its own for the field's response, spin-polarised): 2.8 min on 16 vCPUs (AMD EPYC).", "phono3py and FourPhonon, phonon Boltzmann transport with three-phonon scattering and randomly sampled four-phonon processes, after a fit of force constants to given forces (36 atoms, 117 three-phonon q-points): 10 min on 16 vCPUs (AMD EPYC).", "Together these used 42 vCPU-hours."]}}